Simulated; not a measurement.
{"formula": "FeB2O4", "space_group": "P-1", "property": "surface energy and band edges", "of": {"face": "(0 1 0)", "termination": "O, with B at 0.12 Å beneath it as cut"}, "method": {"name": "r²SCAN+U (U = 2.5 eV on Fe) on a slab, with HSE06 for the band edges that are marked so", "program": "dft", "known_error": "Magnets with a gap are untested, and on ten faces of other crystals ionisation energies were on average 0.8 eV too low in r²SCAN and 0.4 eV off in HSE06, and up to 1.7 and 1.1 too low. No slab in those tests had a U."}, "notes": ["The slab was started in the crystal's magnetic order, and no other was tried at the face.", "The band edges are the crystal's own, and leave out the face's states in the gap.", "The moments are sizes, for each element's outermost atoms, however deep those lie. Each is within a sphere whose radius is about 0.4 of its atom's shortest bond, so a change in that bond at the face changes the value by that alone.", "The cut breaks 8.4 B–O (1.51 Å) and 8.4 Fe–O (2.10 Å) bonds per nm², for the two new faces together.", "The slab is bare and stoichiometric. A learned potential (PET-OMat) chose its cut and starting positions, from which r²SCAN+U relaxed it, with its middle held. A reconstruction may have been missed.", "The remaining notes are on the crystal's structure and ground state.", "In our tests on oxides, the gap in r²SCAN with a U missed measured ones by 0.5 eV on average, and was about as often too wide as too narrow.", "r²SCAN+U can choose the wrong magnetic order, or give one to a crystal that really has none.", "With a U, an order of the d orbitals can distort a crystal far more than it really does."], "caution": "Some of these results are doubtful; see the notes after them.", "values": {"surface_energy_J_per_m2": 0.6, "ionisation_energy_eV": 6.29, "electron_affinity_eV": 3.0, "ionisation_energy_hse06_eV": 6.56, "electron_affinity_hse06_eV": 2.58, "gap_at_face_eV": 3.1, "empty_surface_states_below_conduction_bottom_eV": 0.19, "tensile_surface_stress_averaged_over_directions_N_per_m": 0.4, "outer_atoms_move_out_from_slab_middle_A": {"O": -0.02}, "moment_within_spheres_of_topmost_atoms_μB": {"Fe": 3.39}, "their_moment_within_spheres_in_the_crystal_μB": {"Fe": 3.48}}, "structure": {"cell": {"a": 4.434, "b": 5.5, "c": 5.569, "alpha": 61.46, "beta": 74.77, "gamma": 74.45}, "sites": [["Fe", "2i", 0.245, 0.3428, 0.1626], ["B", "2i", 0.1225, 0.0789, 0.797], ["B", "2i", 0.379, 0.7047, 0.4184], ["O", "2i", 0.0211, 0.7976, 0.9957], ["O", "2i", 0.038, 0.7773, 0.4403], ["O", "2i", 0.4626, 0.0532, 0.728], ["O", "2i", 0.4785, 0.5084, 0.6975]], "relaxed_in": "r²SCAN+U (U = 2.5 eV on Fe)", "starting_structure": "a calculated one from the Materials Project", "slab": {"atoms": 140, "thickness_A": 23.8, "surface_cell": {"a": 6.14, "b": 7.98, "gamma": 103.4}}}, "ground_state": {"method": "r²SCAN+U", "program": "dft", "energy_above_hull_meV_per_atom": 17, "magnetic_order": "antiferromagnetic"}, "notes_on_the_results": {"notes": ["In HSE06 the crystal and the slab may have their open shells in different states, so its band edges are less sure.", "In the slab's middle, the orbitals that have a U started from the crystal's own filling. Near its faces they went on from a thinner slab's, which had started from that too. The free atoms were slightly shaken. Some or all of the outer Fe ions ended in another filling than the crystal's. The outer ions' other fillings weren't searched, and one may lie lower.", "The remaining notes are on the crystal's structure and ground state.", "The crystal's relaxation began in space group C2/c with 14 atoms in the primitive cell, and didn't keep that symmetry.", "Against the structure on which the magnetic orders were first compared, the lowest one's relaxation strains the crystal by up to 1.3% and shifts atoms by up to 0.05 Å."]}, "run_times": {"this_property": ["The learned potential PET-OMat, first guess at the structure, which DFT may not use (28 atoms): 11 s on 4 vCPUs (Intel Xeon).", "The learned potential PET-OMat, screening and relaxations of candidate slabs, 4 runs: from 2.1 min (at most 96 atoms, 1 face) to 6.9 min (at most 200 atoms, 6 faces) on 16 vCPUs, summing to 15 min.", "r²SCAN+U relaxation in a fixed cell, 9 runs (spin-polarised): from 51 s (28 atoms, 60 k-points, 5 steps) to 7.8 min (140 atoms, 9 k-points, cell with vacuum, 7 steps) on 16 vCPUs (AMD EPYC), summing to 38 min.", "r²SCAN+U single point, 12 runs (spin-polarised): from 12 s (28 atoms, 60 k-points) to 4.1 min (140 atoms, 12 k-points, cell with vacuum) on 16 vCPUs (AMD EPYC), summing to 18 min.", "r²SCAN+U single point with band energies, 5 runs (spin-polarised): from 11 s (28 atoms, 36 k-points, bands at 1 k-point) to 7.4 min (140 atoms, 12 k-points, bands at 20 k-points, cell with vacuum) on 16 vCPUs (AMD EPYC), summing to 22 min.", "HSE06 single point with band energies (28 atoms, 36 k-points, bands at 4 k-points, spin-polarised): 75 s on 16 vCPUs (AMD EPYC).", "HSE06 single point, unfinished (84 atoms, 6 k-points, spin-polarised, cell with vacuum): 20 h on 16 vCPUs (AMD EPYC).", "HSE06 single point, with its SCF unconverged, 2 runs (84 atoms, 4 k-points, spin-polarised, cell with vacuum): 17 to 18 min each on 16 vCPUs (AMD EPYC).", "HSE06 single point, 2 runs (84 atoms, 4 k-points, spin-polarised, cell with vacuum): 1.7 to 5.2 h each on 16 vCPUs (AMD EPYC).", "Together these used 464 vCPU-hours.", "These runs were for 3 cuts of its faces together."]}}